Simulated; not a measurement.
{"formula": "Y6IrCu2", "space_group": "Immm", "property": "electric field gradients and quadrupole couplings", "method": {"name": "r²SCAN", "program": "dft", "known_error": "These runs use's own PAW data, which differ from the ground state's."}, "notes": ["The gradients are for atoms at rest. Vzz is the tensor's principal value of largest size. A coupling is the size of eQVzz/h, for the isotope's tabulated quadrupole moment Q (Stone, IAEA, INDC(NDS)-0833, 2021). A site's number counts its element's sites in the structure's order.", "Spin–orbit coupling is left out, which can move the gradients at and beside Ir. In our tests it moved some heavy elements' by next to nothing, and Bi's in Bi₂Se₃ by over half."], "values": {"sites": {"Y1": {"Vzz_1e21_V_per_m2": 4.52, "asymmetry": 0.8}, "Y2": {"Vzz_1e21_V_per_m2": 4.74, "asymmetry": 0.65}, "Y3": {"Vzz_1e21_V_per_m2": 5.17, "asymmetry": 0.44}, "Ir1": {"Vzz_1e21_V_per_m2": 15.4, "asymmetry": 0.01, "Vzz_axis": "along b", "isotope": "191Ir", "quadrupole_coupling_size_MHz": 304, "highest_NQR_line_MHz": 152}, "Ir2": {"Vzz_1e21_V_per_m2": -30.5, "asymmetry": 0.77, "Vzz_axis": "along c", "isotope": "191Ir", "quadrupole_coupling_size_MHz": 601, "highest_NQR_line_MHz": 329}, "Cu1": {"Vzz_1e21_V_per_m2": -2.72, "asymmetry": 0.73, "isotope": "63Cu", "quadrupole_coupling_size_MHz": 14.5, "highest_NQR_line_MHz": 7.86}, "Cu2": {"Vzz_1e21_V_per_m2": -4.05, "asymmetry": 0.73, "isotope": "63Cu", "quadrupole_coupling_size_MHz": 21.6, "highest_NQR_line_MHz": 11.7}}}, "structure": {"cell": {"a": 9.483, "b": 9.657, "c": 9.626}, "sites": [["Y", "8l", 0, 0.1742, 0.2553], ["Y", "8m", 0.3295, 0, 0.2978], ["Y", "8n", 0.2613, 0.1821, 0], ["Ir", "2a", 0, 0, 0], ["Ir", "2b", 0, 0.5, 0.5], ["Cu", "4f", 0.3806, 0.5, 0], ["Cu", "4g", 0, 0.3505, 0]], "relaxed_in": "r²SCAN", "starting_structure": "a calculated one from the Alexandria database"}, "ground_state": {"method": "r²SCAN", "program": "dft", "energy_above_hull_meV_per_atom": 53, "magnetic_order": "none"}, "notes_on_the_results": {"notes": ["By Löwdin's projections in the DFT code, Ir1's d orbitals hold 8.10 electrons, and dxy + dx²−y² − (dxz + dyz)/2 − dz² is −0.05, with z along the axis of Vzz; Ir2's d orbitals hold 8.11 electrons, and dxy + dx²−y² − (dxz + dyz)/2 − dz² is +0.01, with z along the axis of Vzz. These counts move charge from anions to cations, so they compare only between sites with like neighbours, and to about 0.03 electron. A positive imbalance makes Vzz more positive, but uneven p orbitals, which aren't counted, often outweigh it.", "The gradient at Ir1 and Ir2 is less sure than the known error says.", "At Y1, Y2, Y3, Cu1 and Cu2, a coarser mesh of k-points may change the gradient by up to a quarter, or by 0.04 × 10²¹ V/m² where it is small."]}, "run_times": {"this_property": ["r²SCAN single point with electric field gradients (18 atoms, 500 k-points): 2.7 min on 4 vCPUs (Intel Xeon).", "r²SCAN single point with electric field gradients on a coarser k-mesh as a check (18 atoms, 6×6×6 k-mesh): 46 s on 4 vCPUs (Intel Xeon).", "r²SCAN single point (18 atoms, 6×6×6 k-mesh): 19 s on 16 vCPUs (AMD EPYC).", "Together these used 19 vCPU-minutes."]}}